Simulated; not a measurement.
{"formula": "Ca(OH)Cl·4H2O", "space_group": "P-1", "property": "band gap", "method": {"name": "HSE06, without phonons or spin–orbit coupling, but for the values that name the coupling", "program": "dft"}, "structure": {"cell": {"a": 5.604, "b": 7.389, "c": 7.394, "alpha": 86.84, "beta": 71.74, "gamma": 85.98}, "sites": [["Ca", "2i", 0.1705, 0.476, 0.213], ["O", "2i", 0.125, 0.6593, 0.925], ["O", "2i", 0.1676, 0.657, 0.5032], ["O", "2i", 0.1915, 0.3062, 0.6964], ["O", "2i", 0.4553, 0.3096, 0.3463], ["O", "2i", 0.4618, 0.3362, 0.9209], ["H", "2i", 0.0557, 0.7843, 0.9341], ["H", "2i", 0.1161, 0.1878, 0.7234], ["H", "2i", 0.1279, 0.7818, 0.4681], ["H", "2i", 0.2968, 0.3085, 0.5555], ["H", "2i", 0.2932, 0.6676, 0.8217], ["H", "2i", 0.3149, 0.6678, 0.5493], ["H", "2i", 0.3639, 0.3238, 0.8305], ["H", "2i", 0.4315, 0.1854, 0.3221], ["H", "2i", 0.463, 0.7858, 0.0703], ["Cl", "2i", 0.1637, 0.0072, 0.2129]], "relaxed_in": "r²SCAN+rVV10", "starting_structure": "a guess, made by putting other elements into another crystal's structure, and relaxing or resizing it with learned potentials"}, "values": {"band_gap_eV": 6.29, "gap_type": "direct", "valence_top_at": "Γ", "conduction_bottom_at": "Γ", "least_direct_gap_eV": 6.29, "band_gap_with_spin_orbit_eV": 6.29}, "ground_state": {"method": "r²SCAN+rVV10", "program": "dft", "energy_above_hull_meV_per_atom": 0, "band_gap_eV": 5.3, "magnetic_order": "none"}, "notes_on_the_results": {"notes": ["Spin–orbit coupling doesn't change the gap in r²SCAN on this structure, and so is taken not to change HSE06's."], "on_the_method": {"known_error": "In our tests on 19 crystals other than halides to which it gave over 6 eV, HSE06 missed the measured gap, mostly an edge of absorption, by 0.65 eV on average, and was usually too narrow."}}, "run_times": {"this_property": ["HSE06 single point with band energies (32 atoms, 24 k-points, bands at 5 k-points): 20 s on 16 vCPUs (Intel Xeon).", "r²SCAN single point, 2 runs (32 atoms): 6 s (36 k-points) and 11 s (168 k-points) on 16 vCPUs (Intel Xeon).", "r²SCAN single point with band energies, 2 runs (32 atoms, 36 k-points): 5 s (bands at 154 k-points) and 15 s (bands at 30 k-points) on 16 vCPUs.", "r²SCAN+SOC single point with band energies (32 atoms, 36 k-points, with a search for the band edges over many further k-points): 7 s on 16 vCPUs (AMD EPYC).", "Together these used 17 vCPU-minutes.", "Of these, the runs added for a study of the band edges with spin–orbit coupling (methods run: r²SCAN, r²SCAN+SOC) used 12 vCPU-minutes.", "A calculation may also rest on runs that weren't added for it."]}}